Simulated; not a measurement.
{"formula": "VCrPd6", "space_group": "P4/mmm", "property": "magnetic moments under pressure", "method": {"name": "r²SCAN, from cells of slightly less and more volume with the shape and atoms relaxed, at 0 K", "program": "dft", "known_error": "In our tests of r²SCAN on three strongly magnetic metals, the net moment's fall with pressure was within 12% of the measured one in two of them, but three times too small in YFe₂, and in 29 crystals whose d ln m/d ln V was 1 or more, another meta-GGA found no magnetic order in half, and typically differed by a factor of two in the rest."}, "notes": ["The remaining notes are on the crystal's structure and ground state.", "r²SCAN can give a metal moments that are too large, or that the real one lacks, and can choose the wrong order."], "structure": {"cell": {"a": 3.883, "c": 7.788}, "sites": [["V", "1a", 0, 0, 0], ["Cr", "1b", 0, 0, 0.5], ["Pd", "1c", 0.5, 0.5, 0], ["Pd", "1d", 0.5, 0.5, 0.5], ["Pd", "4i", 0, 0.5, 0.2454]], "relaxed_in": "r²SCAN", "starting_structure": "a calculated one from the Alexandria database"}, "values": {"log_moment_slope_with_log_volume": 0.84, "hydrostatic_bulk_modulus_GPa": 174}, "ground_state": {"method": "r²SCAN", "program": "dft", "energy_above_hull_meV_per_atom": 0, "magnetic_order": "antiferromagnetic"}, "notes_on_the_results": {"notes": ["With 2% less and more volume (steps of 0.02 in ln V), and the shape and atoms relaxed, in the same magnetic order, the pressure changes by +3.66 and −3.29 GPa, which is a bulk modulus of 174 GPa. Each 1% of volume changes a by 0.33% and c by 0.34%.", "The integral of the spin density's size, which is 0.80 μB per atom, changes by −1.75% when squeezed and by +1.59% when stretched, so d ln m/d ln V is 0.84."]}, "run_times": {"this_property": ["r²SCAN relaxation in a fixed cell, 7 runs (16 atoms, 392 k-points, spin-polarised): from 42 s (2 steps) to 1.7 min (3 steps) on 16 vCPUs (AMD EPYC), summing to 7.9 min."]}}